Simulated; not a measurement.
{"title": "The residual resistivity of amorphous Ni60Al15N25", "composition, at.%": {"Ni": 60.0, "Al": 15.0, "N": 25.0}, "series": ["The residual resistivity of amorphous Ni–Al–N with Ni:Al about 4:1", "The residual resistivity of amorphous Ni–Al–N with about 25 at.% N"], "method": "The Kubo–Greenwood formula, summed by our own script on the levels and velocities of plane-wave PAW DFT in VASP 6.6.1, in PBEsol, r²SCAN and LDA, all on structures that PBEsol relaxed at 520 eV on 2×2×2 k-points. Each method has one self-consistent run on each cell, on 8 other inequivalent k-points, at 400 eV, with a Gaussian smearing of 0.1 eV and the PBE PAW datasets N, Al and Ni. The moments are collinear and began parallel, but were free to turn over, and no other magnetic order was tried. Each spin's resistivity is fitted alone, and the two are combined in parallel, as if no spin flipped. PBEsol comes first, since r²SCAN tends to overestimate metals' moments. Since weak moments are easily lost, each run's charge first settled without spin, and moments of 0.4 μB on each Ni then had 20 steps of plain mixing, before Pulay's. The atoms' relaxation lacked that care, and may have had smaller moments or none. A periodic cell conducts perfectly by itself, so each one's conductivity, as a mean over directions, was summed with an added scattering rate η of 0.1 to 0.5 eV (a Lorentzian's half width), and fitted to 1/(ρ + aη) + cη. The result is the cells' mean ρ, and the extrapolation is our own. The atoms are at rest, so it leaves out phonons, as well as grain boundaries, surfaces, spin–orbit coupling and localisation beyond the cell.", "structures found by": "Three glasses of 140 atoms in a cube were quenched on the learned potential PET-MAD-XS, which has no spin, with every mass set to 40 u. Each random packing was held at 4200 K for 4 ps, cooled to 1260 K at a fixed volume, in 20 ps, and then further at zero pressure. The learned potential PET-MAD relaxed its atoms, and PBEsol then relaxed those and its volume. That is a far faster quench than any real one, and a deposited film may be less dense, differently ordered, partly crystalline or of several phases.", "our tests": "We haven't tested the size of the glass's cell, or the speed of its quench.", "lab check": "This method missed its lab check on glasses. r²SCAN (or PBEsol, for one with moments) was off by a factor of 1.5 on average, where our limit for passing is 1.35, against the measured resistivities of 14 amorphous alloys of transition metals with Si, Al or N. It was too low for 12 of them, and sevenfold too low for the richest in Si. It also put two of Ti with Si in the wrong order, among three pairs that differ only in composition. All were of two elements, only one had N, and none had Cu, Ru, Rh, Ir, B, C, O or two transition metals.", "doubts": ["Its moments began parallel, and its electrons' spins never flip. Unaligned moments or spin–orbit coupling could raise the value. r²SCAN tends to overestimate metals' moments."], "results": {"PBEsol": {"the residual resistivity, in µΩ·cm": 217, "the same from each cell alone, µΩ·cm": [217, 204, 229], "the same from η of 0.2 to 0.6 eV, µΩ·cm": 214, "the same for each spin alone, along the starting moments and against them, as a mean over the cells with spin, µΩ·cm": [430, 430], "states at the Fermi level, per eV and atom": 0.58, "mean and largest size of an atom's moment, μB": [0.0, 0.0], "each cell's net moment and the sum of its atoms' moments' sizes, μB": [[0.0, 0.0], [0.0, 0.0], [0.0, 0.0]]}, "r²SCAN": {"the residual resistivity, in µΩ·cm": 227, "the same from each cell alone, µΩ·cm": [231, 213, 238], "the same from η of 0.2 to 0.6 eV, µΩ·cm": 224, "the same for each spin alone, along the starting moments and against them, as a mean over the cells with spin, µΩ·cm": [460, 450], "states at the Fermi level, per eV and atom": 0.52, "mean and largest size of an atom's moment, μB": [0.02, 0.48], "each cell's net moment and the sum of its atoms' moments' sizes, μB": [[2.3, 2.9], [3.5, 4.3], [2.1, 2.7]]}, "LDA": {"the residual resistivity, in µΩ·cm": 217, "the same from each cell alone, µΩ·cm": [218, 204, 229], "the same from η of 0.2 to 0.6 eV, µΩ·cm": 214, "the same for each spin alone, along the starting moments and against them, as a mean over the cells with spin, µΩ·cm": [430, 430], "states at the Fermi level, per eV and atom": 0.58, "mean and largest size of an atom's moment, μB": [0.0, 0.0], "each cell's net moment and the sum of its atoms' moments' sizes, μB": [[0.0, 0.0], [0.0, 0.0], [0.0, 0.0]]}}, "the methods' range, as % of their mean": 5, "each element's rough share of the states at the Fermi level within the atoms' spheres, in PBEsol, %": {"Ni": 89, "Al": 1, "N": 10}, "the relaxed cells, in PBEsol": {"density, g/cm³": 6.76, "shortest and typical distance from an atom of the first element to the nearest of the second, Å": {"Al–Al": [2.61, 2.98], "Al–N": [1.81, 1.9], "Al–Ni": [2.28, 2.4], "N–N": [1.31, 2.91], "N–Ni": [1.75, 1.83], "Ni–Ni": [2.31, 2.41]}}, "the first cell": {"vectors, Å": [[11.378, 0.0, 0.0], [0.0, 11.378, 0.0], [0.0, 0.0, 11.378]], "atoms, Å": [["N", 1.1, 1.03, 4.48], ["N", 2.86, 11.06, 10.02], ["N", 6.43, 10.73, 1.32], ["N", 4.43, 2.74, 3.48], ["N", 6.66, 5.22, 3.31], ["N", 5.39, 9.31, 4.32], ["N", 7.47, 7.12, 8.38], ["N", 8.41, 2.1, 9.26], ["N", 0.41, 5.52, 7.12], ["N", 10.56, 9.41, 3.32], ["N", 1.09, 7.87, 1.86], ["N", 3.13, 7.75, 6.37], ["N", 0.28, 4.73, 0.22], ["N", 0.73, 1.52, 11.0], ["N", 9.01, 0.49, 4.54], ["N", 3.32, 10.99, 4.24], ["N", 11.13, 10.47, 9.02], ["N", 8.63, 4.6, 6.83], ["N", 7.95, 7.54, 1.11], ["N", 7.73, 10.53, 9.51], ["N", 7.58, 7.57, 5.66], ["N", 9.28, 4.3, 1.46], ["N", 5.18, 5.32, 7.86], ["N", 0.92, 11.12, 1.55], ["N", 2.31, 3.97, 9.62], ["N", 5.46, 2.04, 9.5], ["N", 5.13, 8.34, 10.71], ["N", 9.29, 0.3, 0.97], ["N", 3.17, 1.26, 1.46], ["N", 10.49, 6.11, 4.25], ["N", 4.08, 8.3, 1.93], ["N", 5.76, 0.75, 6.0], ["N", 0.18, 2.31, 2.36], ["N", 8.44, 4.77, 9.96], ["N", 3.88, 6.1, 3.41], ["Al", 0.67, 3.24, 10.45], ["Al", 4.72, 10.35, 7.99], ["Al", 0.87, 3.93, 1.87], ["Al", 3.89, 2.98, 1.32], ["Al", 7.28, 3.38, 6.12], ["Al", 3.05, 5.48, 5.0], ["Al", 3.39, 2.77, 6.92], ["Al", 2.24, 10.25, 6.94], ["Al", 10.73, 1.88, 6.96], ["Al", 9.68, 8.75, 7.09], ["Al", 11.0, 1.04, 1.06], ["Al", 8.89, 6.49, 9.46], ["Al", 6.55, 8.26, 7.12], ["Al", 1.59, 7.55, 9.77], ["Al", 7.52, 0.89, 1.32], ["Al", 2.09, 0.36, 0.19], ["Al", 6.73, 4.77, 10.65], ["Al", 1.67, 1.04, 2.7], ["Al", 8.76, 10.13, 3.79], ["Al", 4.46, 6.49, 1.51], ["Al", 0.23, 2.81, 4.33], ["Ni", 8.75, 10.47, 11.0], ["Ni", 2.58, 8.26, 0.83], ["Ni", 5.38, 1.43, 7.65], ["Ni", 5.68, 3.74, 8.66], ["Ni", 6.25, 10.4, 5.59], ["Ni", 5.08, 4.41, 6.31], ["Ni", 3.71, 9.43, 10.21], ["Ni", 1.61, 1.34, 6.22], ["Ni", 6.1, 10.58, 3.12], ["Ni", 5.14, 2.28, 5.14], ["Ni", 4.81, 7.61, 3.92], ["Ni", 2.75, 0.71, 8.36], ["Ni", 1.51, 9.99, 9.25], ["Ni", 10.7, 8.75, 9.53], ["Ni", 10.39, 4.38, 7.37], ["Ni", 4.56, 6.68, 6.78], ["Ni", 1.28, 4.12, 6.16], ["Ni", 8.94, 10.96, 6.19], ["Ni", 7.89, 3.22, 1.11], ["Ni", 1.85, 8.28, 5.19], ["Ni", 3.56, 5.17, 8.73], ["Ni", 5.8, 6.49, 9.07], ["Ni", 10.87, 6.74, 8.21], ["Ni", 3.67, 2.74, 9.55], ["Ni", 9.0, 1.56, 10.86], ["Ni", 4.35, 9.02, 5.93], ["Ni", 8.14, 8.75, 9.13], ["Ni", 1.1, 5.11, 8.77], ["Ni", 2.02, 6.43, 6.95], ["Ni", 4.94, 0.45, 1.11], ["Ni", 6.08, 9.76, 9.96], ["Ni", 9.09, 7.3, 4.62], ["Ni", 11.05, 6.33, 10.59], ["Ni", 10.82, 0.47, 5.01], ["Ni", 6.43, 7.24, 0.07], ["Ni", 9.86, 5.52, 2.69], ["Ni", 3.23, 8.32, 8.11], ["Ni", 8.45, 5.82, 0.71], ["Ni", 3.93, 0.24, 5.87], ["Ni", 4.09, 0.92, 3.33], ["Ni", 0.19, 8.45, 0.39], ["Ni", 0.24, 0.82, 9.28], ["Ni", 9.39, 10.86, 8.66], ["Ni", 9.27, 2.29, 4.94], ["Ni", 11.19, 6.76, 5.83], ["Ni", 7.11, 10.58, 7.79], ["Ni", 9.74, 3.08, 2.73], ["Ni", 11.31, 10.84, 7.21], ["Ni", 7.59, 9.22, 1.63], ["Ni", 7.08, 8.57, 4.19], ["Ni", 0.78, 5.24, 3.92], ["Ni", 5.05, 4.45, 3.85], ["Ni", 9.84, 4.2, 11.06], ["Ni", 6.96, 0.88, 9.74], ["Ni", 9.99, 10.03, 1.69], ["Ni", 4.45, 4.75, 11.15], ["Ni", 3.89, 7.02, 10.46], ["Ni", 6.62, 6.13, 4.92], ["Ni", 6.1, 4.69, 1.62], ["Ni", 2.34, 7.25, 3.08], ["Ni", 2.9, 4.85, 2.33], ["Ni", 9.44, 4.75, 5.12], ["Ni", 7.29, 1.07, 5.04], ["Ni", 8.15, 3.7, 8.41], ["Ni", 8.3, 1.48, 7.55], ["Ni", 1.64, 10.65, 4.73], ["Ni", 7.28, 6.77, 2.6], ["Ni", 1.34, 2.76, 8.21], ["Ni", 2.87, 3.17, 4.44], ["Ni", 5.83, 2.57, 11.25], ["Ni", 10.16, 2.69, 9.03], ["Ni", 0.96, 9.57, 2.58], ["Ni", 11.19, 7.63, 3.37], ["Ni", 7.56, 3.72, 3.75], ["Ni", 10.95, 9.36, 5.13], ["Ni", 0.61, 6.22, 1.42], ["Ni", 8.53, 6.42, 6.85], ["Ni", 2.13, 5.3, 11.03], ["Ni", 4.57, 0.45, 10.0], ["Ni", 0.72, 8.53, 7.33], ["Ni", 9.23, 8.07, 11.36], ["Ni", 3.68, 9.62, 3.17], ["Ni", 5.17, 9.4, 0.9], ["Ni", 5.99, 2.34, 2.5]]}, "notes_on_the_results": {"doubts": ["Up to 4 of a cell's light atoms ended within 1.6 Å of another, and so are bonded to each other."]}, "run_times": ["melting and quenching, on the learned potential PET-MAD-XS, 3 runs (140 atoms): 1,569 to 1,601 s each on 4 vCPUs (AMD EPYC).", "relaxations with the learned potential PET-MAD, and not DFT, 3 runs (140 atoms): 33 to 43 s each on 4 vCPUs (AMD EPYC).", "PBEsol test for moments, in VASP, 3 runs (140 atoms): 619 to 977 s each on 32 vCPUs (AMD EPYC, Intel Xeon).", "PBEsol relaxation, in VASP, 6 runs (140 atoms): 1,263 to 3,287 s each on 32 vCPUs (AMD EPYC, Intel Xeon).", "r²SCAN single point with optical matrix elements, in VASP, 3 runs (140 atoms): 4,142 to 4,607 s each on 32 vCPUs (AMD EPYC, Intel Xeon).", "PBEsol single point with optical matrix elements, in VASP, 3 runs (140 atoms): 2,340 to 6,964 s each on 32 vCPUs (AMD EPYC, Intel Xeon).", "LDA single point with optical matrix elements, in VASP, 3 runs (140 atoms): 1,645 to 3,470 s each on 32 vCPUs (AMD EPYC)."]}